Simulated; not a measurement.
{"formula": "MgCd5Cl12", "space_group": "C2/m", "property": "Bader charges", "method": {"name": "r²SCAN+rVV10, with Bader's analysis of the density", "program": "our DFT code", "known_error": "In our tests on over 100 crystals, our DFT code's and VASP's mean charges of an element differed by 0.01 e in the median, and by about 0.3 e at most, in perchlorates, where our DFT code's match a calculation with all the electrons."}, "notes": ["Sites are numbered by element in the order of the structure's list, and are given only where an element's atoms differ by 0.05 e or more.", "A Bader charge is not an oxidation state: in a salt it's usually smaller, and in an alloy it also counts how the atoms share the space.", "Our own script averages the atoms' charges, and gives any maximum of the density on a bond between two like atoms of a non-metal or metalloid to those atoms.", "The remaining notes are on the crystal's structure and ground state.", "The gap of a halide in r²SCAN+rVV10 is typically 25 to 35% too narrow, by our tests."], "values": {"mean_charges_e": {"Mg": 1.74, "Cd": 1.21, "Cl": -0.65}, "charges_of_unlike_sites_e": {"Cl1": -0.6, "Cl2": -0.7, "Cl3": -0.7, "Cl4": -0.61}, "mean_basin_volumes_Å3": {"Mg": 5.6, "Cd": 15.7, "Cl": 29.2}}, "structure": {"cell": {"a": 6.577, "b": 11.391, "c": 11.857, "beta": 79.35}, "sites": [["Mg", "2a", 0, 0, 0], ["Cd", "2d", 0, 0.5, 0.5], ["Cd", "4g", 0, 0.3333, 0], ["Cd", "4h", 0, 0.1667, 0.5], ["Cl", "4i", 0.2087, 0, 0.3753], ["Cl", "4i", 0.3595, 0, 0.8799], ["Cl", "8j", 0.1197, 0.1597, 0.1201], ["Cl", "8j", 0.2081, 0.3331, 0.3751]], "relaxed_in": "r²SCAN+rVV10", "starting_structure": "a calculated one from the Alexandria database"}, "ground_state": {"method": "r²SCAN+rVV10", "program": "our DFT code", "energy_above_hull_meV_per_atom": 4, "magnetic_order": "none"}, "run_times": {"this_property": ["Our DFT code, r²SCAN+rVV10 single point with Bader charges (18 atoms, 96 k-points): 23 s on 16 vCPUs (Intel Xeon)."]}}